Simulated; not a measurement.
{"formula": "Ba2ZrSe2S2", "space_group": "I4/mmm", "property": "lattice thermal conductivity", "of": {"temperature_K": 300}, "method": {"name": "the phonons' Boltzmann equation with three-phonon, four-phonon and isotope scattering, and wave-like tunnelling between branches, on forces from r²SCAN+rVV10", "program": "The DFT code, phono3py 4.13 and FourPhonon 1.3, with our own scripts for the force constants", "known_error": "In our test of r²SCAN near 300 K on 7 crystals with such strongly damped phonons, it was typically a factor of 1.4 from the measured value, and mostly too low."}, "notes": ["The crystal is taken as perfectly ordered, and any mixing of its elements on one kind of site, as in a solid solution, would usually lower the conductivity, and greatly if their masses differ widely.", "The conductivity is a mean over directions, for the perfect lattice as it is at 0 K, whether or not that survives to this temperature.", "The force constants were fitted to the forces in 98 randomly displaced supercells, with Born charges found by perturbation theory with r²SCAN.", "The strongest bonds set the cubic forces' share, which says little of a loosely held atom.", "The carriers' medians are weighted by the heat that each mode carries, and that of the free path needn't be the product of the other two. These medians follow whichever modes still carry the heat, so more scattering can raise them.", "The carriers' speed along a direction is only its part that way, and the figures that name no direction are of the mean.", "Branches are counted from the lowest at each wavevector.", "The phonons' mesh has 1,690 wavevectors, and a listed mode's share of the heat is that of all its equivalent wavevectors together. The modes nearest Γ also stand for the longer waves that the mesh misses, so their shares, and those of the lowest frequencies, depend on the mesh. The four-phonon rates are sampled at random, so the lifetime and share of a mode that is scattered mostly that way can be far off.", "Tunnelling between branches is in the conductivity, and is left out of the shares of the heat and of the medians.", "Wavevectors q are in the reciprocal axes of the conventional cell."], "caution": "Some of these results are doubtful; see the notes after them.", "values": {"conductivity_W_per_m_K": 2.3, "conductivity_by_axis_W_per_m_K": {"a": 2.7, "b": 2.7, "c": 1.3}, "isotopically_pure_conductivity_W_per_m_K": 2.3, "conductivity_in_100_nm_grains_W_per_m_K": 1.9, "conductivity_by_axis_within_one_100_nm_grain_W_per_m_K": {"a": 2.4, "b": 2.4, "c": 0.95}, "frequency_below_which_heat_is_carried_in_100_nm_grains_cm-1": {"50%": 102, "90%": 204}, "percent_of_heat_by_the_lowest_three_branches_in_100_nm_grains": 37, "lattice_thermal_diffusivity_mm2_per_s": 1.7, "isochoric_heat_capacity_MJ_per_m3_K": 1.36, "heat_carriers": {"median_free_path_nm": 7.1, "median_speed_km_per_s": 2.8, "median_lifetime_ps": 2.0, "percent_of_heat_capacity_that_carries_half_the_heat": 3.9}, "heat_carriers_along_the_best_direction": {"median_speed_km_per_s": 2.7, "median_lifetime_ps": 1.5, "percent_of_heat_capacity_that_carries_half_the_heat": 1.9}, "heat_carriers_along_the_worst_direction": {"median_speed_km_per_s": 1.8, "median_lifetime_ps": 14, "percent_of_heat_capacity_that_carries_half_the_heat": 0.28}, "frequency_below_which_heat_is_carried_cm-1": {"50%": 81, "90%": 204}, "percent_of_heat_by_frequency_cm-1": {"0 to 25": 14, "25 to 50": 26, "50 to 75": 8, "75 to 100": 7, "100 to 125": 8, "125 to 150": 13, "150 to 175": 9, "175 to 200": 2, "200 to 225": 7, "225 to 250": 3, "over 250": 3}, "percent_of_heat_by_branch": {"1": 15, "2": 16, "3": 15, "4": 1, "5": 1, "6": 1, "7 to 21": 52}, "modes_that_carry_the_most_heat": [{"branch": 3, "at": "q = (1/13, 0, 1/5)", "equivalent_wavevectors": 8, "frequency_cm-1": 28, "speed_km_per_s": 4.0, "lifetime_ps": 21, "percent_of_heat": 2.5}, {"branch": 1, "at": "q = (1/13, 0, 0)", "equivalent_wavevectors": 4, "frequency_cm-1": 11, "speed_km_per_s": 2.0, "lifetime_ps": 120, "percent_of_heat": 2.4}, {"branch": 3, "at": "q = (1/13, 0, 2/5)", "equivalent_wavevectors": 8, "frequency_cm-1": 40, "speed_km_per_s": 3.8, "lifetime_ps": 19, "percent_of_heat": 1.6}, {"branch": 3, "at": "q = (1/13, 0, 0)", "equivalent_wavevectors": 4, "frequency_cm-1": 25, "speed_km_per_s": 4.3, "lifetime_ps": 17, "percent_of_heat": 1.5}, {"branch": 1, "at": "q = (0, 0, 1/5)", "equivalent_wavevectors": 2, "frequency_cm-1": 8, "speed_km_per_s": 2.0, "lifetime_ps": 210, "percent_of_heat": 1.5}, {"branch": 2, "at": "q = (0, 0, 1/5)", "equivalent_wavevectors": 2, "frequency_cm-1": 8, "speed_km_per_s": 2.0, "lifetime_ps": 210, "percent_of_heat": 1.5}, {"branch": 3, "at": "q = (1/13, 1/13, 1/5)", "equivalent_wavevectors": 8, "frequency_cm-1": 34, "speed_km_per_s": 3.6, "lifetime_ps": 15, "percent_of_heat": 1.3}, {"branch": 3, "at": "q = (1/13, 1/13, 2/5)", "equivalent_wavevectors": 8, "frequency_cm-1": 43, "speed_km_per_s": 3.3, "lifetime_ps": 16, "percent_of_heat": 1.0}], "heat_capacity_weighted_anharmonic_linewidth_percent_of_frequency": 4.2, "cubic_forces_at_classical_thermal_displacements_percent_of_harmonic": 18, "four_phonon_percent_of_heat_carrying_phonons_scattering": 18, "tunnelling_percent_of_conductivity": 11}, "structure": {"cell": {"a": 4.973, "c": 16.377}, "sites": [["Ba", "4e", 0, 0, 0.3614], ["Zr", "2a", 0, 0, 0], ["Se", "4e", 0, 0, 0.1654], ["S", "4c", 0, 0.5, 0]], "relaxed_in": "r²SCAN+rVV10", "starting_structure": "a calculated one, made by putting other elements into a structure from the Materials Project or the Crystallography Open Database and relaxing it with the learned potential PET-OMat"}, "ground_state": {"method": "r²SCAN+rVV10", "program": "dft", "energy_above_hull_meV_per_atom": 0, "magnetic_order": "none"}, "notes_on_the_results": {"notes": ["The conductivity would be 25% higher without four-phonon scattering, and 2% lower in the relaxation-time approximation.", "Our own correction for the longest sound waves, which phono3py's mesh samples poorly, gives 6% of the conductivity.", "The grains' walls are taken to scatter every phonon. The conductivity in grains includes 0.25 W/(m K) of tunnelling, which was calculated again with the walls' scattering added to the modes' widths. The values by axis within one grain include tunnelling.", "Tunnelling isn't calculated again for the mean values without four-phonon scattering and with one isotope of each element, but is held at 0.25 W/(m K).", "By the fitted force constants, the lowest optical mode at Γ is 60 cm⁻¹, moving the atoms mostly perpendicular to c, with 95% of its kinetic energy on Ba; and the lowest mode of the waves that double the cell, at the zone-boundary point q = (0, 0, 1), is 28 cm⁻¹, moving the atoms mostly perpendicular to c, with 50% of its kinetic energy on Ba, 18% on Se, 18% on Zr and 15% on S. Under 40 cm⁻¹ the fit can be off by tens of cm⁻¹, and can hide a weak instability. A mode can be low because its atoms are heavy, so these shares needn't show which atom is held most loosely.", "At 300 K its phonons are strongly damped. Heat then also shifts their frequencies, which is left out, and can change the value by a third or more.", "A separate calculation of its harmonic spectrum, by frozen waves, found no imaginary mode at its own wavevectors.", "The remaining notes are on the crystal's structure and ground state.", "At its size, the gap in r²SCAN+rVV10 is typically 20 to 40% too narrow, by our tests, and can be under half the real one."]}, "run_times": {"this_property": ["Drawing of randomly displaced supercells: 1 s on 4 vCPUs (Intel Xeon).", "r²SCAN+rVV10 single point, 86 runs: from 6 s (28 atoms, 2×2×2 k-mesh) to 17 s (35 atoms, 12 k-points) on 16 vCPUs (AMD EPYC), summing to 16 min.", "r²SCAN+rVV10 single point, 16 runs (21 atoms, 12 k-points): 16 to 23 s each on 4 vCPUs (AMD EPYC), summing to 5.1 min.", "r²SCAN DFPT permittivity and Born charges with their ground state (7 atoms, 243 k-points, further k-points of its own for the field's response): 50 s on 16 vCPUs (AMD EPYC).", "phono3py and FourPhonon, phonon Boltzmann transport with three-phonon scattering and randomly sampled four-phonon processes, after a fit of force constants to given forces (7 atoms, 1,690 three-phonon q-points): 4.2 min on 16 vCPUs (Intel Xeon).", "Together these used 5.9 vCPU-hours."]}}